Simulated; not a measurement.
{"formula": "Pd4AuBi", "space_group": "C2/m", "property": "optical response and colour of a metal", "method": {"name": "r²SCAN", "program": "dft", "known_error": "In our tests on 21 metals, its reflectance near 633 nm missed the measured one by 4 percentage points in the median, but by 19 to 28 in copper, TiN and AuAl₂, and in an earlier test by 38 in VN."}, "notes": ["The spectrum is that of independent particles, without local fields or spin–orbit coupling. The free electrons' damping isn't calculated, but taken as 0.1 eV. The transitions between bands are smeared by 0.1 eV, and their lifetimes, which would smooth peaks and dips, are left out.", "A reflectance is a flat surface's at normal incidence, and the colour is that of its mirror reflection in daylight. They and ε are means over polarisations. The film is free-standing and has that mean ε, and the sunlight is AM1.5G. The sphere is far smaller than the wavelength, and a value for a range is a mean over photon energy.", "The lowest plasmon is taken as the first energy at which ε₁ rises through zero with an ε₂ under 2, or under 5 if that zero is sharp."], "values": {"unscreened_plasma_energy_of_free_electrons_eV": 4.98, "least_unscreened_plasma_energy_over_polarisations_eV": 4.2, "polarisation_of_plasmon_and_onset": "in the direction in which the crystal conducts best", "lowest_plasmon_eV": null, "interband_onset_eV": null, "reflectance_percent": {"450 nm": 53, "550 nm": 59, "633 nm": 64, "650 nm": 65}, "permittivity_at_633_nm": {"ε1": -9.3, "ε2": 18}, "interband_ε2": {"0.5 eV": 64, "0.75 eV": 62, "1 eV": 48, "1.25 eV": 36, "1.5 eV": 27, "2 eV": 17, "3 eV": 12, "5 eV": 6.8}, "plasmonic_quality_−ε1/ε2_at_633_nm": 0.51, "colour_CIELAB": {"L*": 82, "a*": 1, "b*": 6, "C*": 6}, "sunlight_absorbed_by_an_opaque_piece_percent": 35, "daylight_through_a_10_nm_film_percent": 27, "width_of_hyperbolic_range_eV": 0.0, "absorption_of_a_small_sphere_in_water_um2_per_um3": {"400 to 700 nm": 18, "700 to 1350 nm": 4.1}, "mean_interband_ε2_from_800_to_2500_nm": 47}, "structure": {"cell": {"a": 9.006, "b": 4.042, "c": 5.906, "beta": 109.45}, "sites": [["Pd", "4i", 0.3307, 0, 0.1602], ["Pd", "4i", 0.3339, 0, 0.673], ["Au", "2a", 0, 0, 0], ["Bi", "2c", 0, 0, 0.5]], "relaxed_in": "r²SCAN", "starting_structure": "a calculated one from the Alexandria database"}, "ground_state": {"method": "r²SCAN", "program": "dft", "energy_above_hull_meV_per_atom": 34, "magnetic_order": "none"}, "notes_on_the_results": {"notes": ["The free electrons' plasma energy is 4.98 eV (5.7 at 6° from a, 4.9 along b and 4.2 nearly perpendicular to the ab plane). The plasmon is given for light polarised in the direction in which the crystal conducts best. That polarisation's ε₁ first rises through zero at 8.29 eV, but with an ε₂ of 3.2 that is too damped to count as a plasmon. With such a loss a zero counts only if its width is under a fifth of its energy, and this one's width is 6.69 eV. That polarisation has no plasmon up to 24 eV.", "For light polarised in the direction in which the crystal conducts best, the ε₂ of the transitions between bands is already over 1 at 0.3 eV, the lowest energy that is looked at, so no onset is given.", "At 633 nm, depending on the polarisation, the reflectance runs from 58 to 67%, a contrast of 9 points.", "The absorption of a small sphere of it in water has no strong, clear peak between 0.5 and 5 eV, but rises to 72 μm² per μm³ by 5 eV. The sphere's plasmon needs ε₁ near −3.5 and a small ε₂.", "From 7.42 eV to 8 eV, the highest that is looked at, ε₁ is negative for one polarisation and positive for another, and that is the widest of several such stretches. But to count as hyperbolic it has to be larger in size than ε₂ in both, and no such range is 0.05 eV wide. Within that stretch it comes nearest at 7.99 eV, where ε is −0.57 + 3.1i along c and 0.30 + 3.3i along b.", "The remaining notes are on the crystal's structure and ground state.", "Another structure of this formula, one from Alexandria in space group C2/m too but with its atoms arranged differently, lies 7 meV per atom below the crystal."]}, "run_times": {"this_property": ["r²SCAN single point with independent-particle optics (6 atoms, 600 k-points, 106 bands, k·p interpolation between the k-points): 88 s on 4 vCPUs (AMD EPYC)."]}}